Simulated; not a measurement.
{"formula": "Zn3InGaO6", "space_group": "R3m", "property": "surface energy and band edges", "of": {"face": "(1 1 -2 0)", "termination": "Zn3InGaO6, with Zn3InGaO6 at 1.64 Å beneath it as cut"}, "method": {"name": "r²SCAN on a slab, with HSE06 for the band edges that are marked so", "program": "dft", "known_error": "In our tests on ten faces, ionisation energies were on average 0.4 eV off in HSE06 and 0.8 in r²SCAN, and up to 1.1 and 1.7 too low (MgO), and seven faces' affinities 0.3 and 0.4 eV off on average, and up to 0.9 and 1.2; the surface energy is untested."}, "notes": ["The band edges are the crystal's own, and leave out the face's states in the gap.", "The slab is bare and stoichiometric. A learned potential (PET-OMat) chose its cut and starting positions, from which r²SCAN relaxed it, with its middle held. A reconstruction may have been missed.", "The remaining notes are on the crystal's structure and ground state.", "The gap of an oxide of Zn, Cd, In or tetravalent Sn in r²SCAN is often half the real one."], "values": {"surface_energy_J_per_m2": 1.19, "ionisation_energy_eV": 6.03, "electron_affinity_eV": 4.47, "ionisation_energy_hse06_eV": 6.85, "electron_affinity_hse06_eV": 4.05, "gap_at_face_eV": 1.39, "filled_surface_states_above_valence_top_eV": 0.16, "tensile_surface_stress_averaged_over_directions_N_per_m": 0.6, "outer_atoms_move_out_from_slab_middle_A": {"Ga": -0.1, "O": {"least": -0.12, "greatest": 0.12}, "In": -0.13, "Zn": {"least": -0.35, "greatest": -0.17}}}, "structure": {"cell": {"a": 3.288, "c": 41.393}, "sites": [["Zn", "3a", 0, 0, 0], ["Zn", "3a", 0, 0, 0.1243], ["Zn", "3a", 0, 0, 0.5197], ["In", "3a", 0, 0, 0.2599], ["Ga", "3a", 0, 0, 0.3955], ["O", "3a", 0, 0, 0.0624], ["O", "3a", 0, 0, 0.1719], ["O", "3a", 0, 0, 0.3481], ["O", "3a", 0, 0, 0.4431], ["O", "3a", 0, 0, 0.5671], ["O", "3a", 0, 0, 0.9528]], "relaxed_in": "r²SCAN", "starting_structure": "a calculated one from the Materials Project", "slab": {"atoms": 121, "thickness_A": 18.1, "surface_cell": {"a": 5.7, "b": 13.93, "gamma": 82.2}}}, "ground_state": {"method": "r²SCAN", "program": "dft", "energy_above_hull_meV_per_atom": 14, "magnetic_order": "none"}, "notes_on_the_results": {"notes": ["The cut breaks 7.6 Zn–O (1.99 Å), 5.1 In–O (2.18 to 2.19 Å) and 2.5 Ga–O (1.90 Å) bonds per nm², for the two new faces together."]}, "run_times": {"this_property": ["The learned potential PET-OMat, first guess at the structure, which DFT may not use (11 atoms): 9 s on 4 vCPUs (AMD EPYC).", "The learned potential PET-OMat, screening and relaxations of candidate slabs, 6 runs (at most 128 atoms): from 31 s (1 face) to 4.0 min (14 faces) on 16 vCPUs, summing to 11 min.", "r²SCAN single point, 23 runs: from 14 s (44 atoms, 10 k-points, cell with vacuum) to 7.0 min (132 atoms, 36 k-points, cell with vacuum) on 16 vCPUs (AMD EPYC), summing to 41 min.", "r²SCAN single point, 7 runs: from 13 s (11 atoms, 98 k-points) to 36 s (11 atoms, 234 k-points) on 4 vCPUs (AMD EPYC), summing to 2.9 min.", "r²SCAN relaxation in a fixed cell (77 atoms, 6 k-points, cell with vacuum, 5 steps): 33 s on 16 vCPUs (AMD EPYC).", "r²SCAN single point, 2 runs: 15 s (11 atoms, 120 k-points) and 7.8 min (77 atoms, 8 k-points, cell with vacuum) on 4 vCPUs (AMD EPYC).", "r²SCAN relaxation in a fixed cell, 3 runs (cell with vacuum): from 24 s (44 atoms, 10 k-points, 5 steps) to 67 s (121 atoms, 6 k-points, 5 steps) on 16 vCPUs (AMD EPYC), summing to 2.3 min.", "r²SCAN single point with band energies, 2 runs (cell with vacuum): 88 s (66 atoms, 18 k-points, bands at 29 k-points) and 2.9 min (121 atoms, 8 k-points, bands at 22 k-points) on 16 vCPUs (AMD EPYC).", "r²SCAN single point with band energies, 2 runs (11 atoms, bands at 1 k-point): 6 s (64 k-points) and 7 s (100 k-points) on 4 vCPUs (AMD EPYC).", "HSE06 single point with band energies (11 atoms, 100 k-points, bands at 1 k-point): 73 s on 16 vCPUs (Intel Xeon).", "HSE06 single point, 2 runs (cell with vacuum): 99 s (77 atoms, 3 k-points) and 1.8 min (44 atoms, 10 k-points) on 16 vCPUs (AMD EPYC).", "Together these used 18 vCPU-hours.", "These runs were for 8 cuts of its faces together."]}}